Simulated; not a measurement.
{"subject": "2H-MoS₂ with I on 1% of the S sites (3.7×10²⁰ cm⁻³)", "series": ["Dopants on 1% of the S sites of 2H-MoS₂ (3.7×10²⁰ cm⁻³)", "I on S in 2H-MoS₂"], "host": {"name": "2H-MoS₂", "space_group": "P6_3/mmc", "conventional_vectors_ang": {"a": [3.173, 0.0, 0.0], "b": [-1.587, 2.748, 0.0], "c": [0.0, 0.0, 12.436]}, "about": "Its lattice was relaxed beforehand in our DFT code, with r²SCAN+rVV10. It's the bulk layered crystal, and not a monolayer. Where the cell has several layers, only one holds a dopant.", "conduction_edge_at": "0.53 of the way from Γ to K", "valence_edge_at": "Γ"}, "cell": {"about": "One neutral dopant in a periodic cell with the undoped lattice, so the dopants form an ordered array, all of them substitutional, with no pairs, clusters or compensating defects. It doesn't show whether so much can be dissolved, or how much of it would be active in a real sample. In particular, one neutral dopant can't form a negative DX centre by taking another's electron.", "formula": "Mo50S99I", "nearest_dopants_apart_ang": 12.4, "vectors_ang": [[0.0, 0.0, -12.436], [7.933, -13.74, 0.0], [-7.933, -13.74, 0.0]]}, "structure": {"method": "r²SCAN+rVV10 in VASP 6.6.1 (our patched build), on a k-mesh of 3×3×3, through Γ, with our own optimiser. PBEsol first relaxed 6 starts with no symmetry in a cell of 72 atoms: the dopant on its site, with its neighbours moved out or in, with a bond broken in either of two ways, and shaken. r²SCAN+rVV10 then relaxed the lowest few there, each with the symmetry that it nearly had, and the best once more with no symmetry and a bond stretched. The lowest, and up to three others that might be lower at this concentration, were then relaxed in this cell. A form with less symmetry is taken only if it's lower by about 0.03 eV. In r²SCAN+rVV10, a dopant whose valence differs from the replaced atom's began with a moment, and unless one is given lost it, or was lower without it. A hybrid's own relaxation, which wasn't run, might trap a carrier that this leaves free.", "site": "S site, beside 3 Mo", "point_group": "3m", "keeps_the_site's_symmetry": true, "dopant's_move_ang": 0.44, "bonds_ang": ["Mo 2.757", "Mo 2.757", "Mo 2.757"], "moment_bohr_magnetons": 0.86, "the_replaced_atom's_bonds_ang": ["Mo 2.405", "Mo 2.405", "Mo 2.405"], "atoms_near_the_dopant_ang": ["I 0.000 0.000 0.000", "Mo 0.000 1.897 2.001", "Mo -1.643 -0.949 2.001", "Mo 1.643 -0.949 2.001", "S -1.611 -2.784 0.447", "S 1.606 2.787 0.447", "S 1.611 -2.784 0.447", "S 3.216 -0.003 0.447", "S -1.606 2.787 0.447", "S -3.216 -0.003 0.447", "S 0.000 1.845 -2.712", "S -1.598 -0.923 -2.712", "S 1.598 -0.923 -2.712", "S 0.000 0.000 3.483", "Mo 0.000 -3.665 2.005", "Mo 3.174 1.832 2.005", "Mo -3.174 1.832 2.005"]}, "lattice_strain": {"method": "r²SCAN+rVV10 in VASP 6.6.1 (our patched build): the doped cell's stress, less the undoped cell's and corrected for the plane waves' cutoff and the forces left on its atoms, over the host's stiffness. This is the strain that would free the cell, to first order, averaged over the dopant's orientations. It includes the free carriers' own effect. The bands below are at the undoped lattice, and the gap's further change is the undoped host's under this strain, in r²SCAN+rVV10.", "known_error": "Against measured lattices, for 17 dopants in Si, Ge, diamond, GaAs, GaSb and two oxides, the median error in the strain over the dopants' density was 0.25 Å³, or 9%, with every sign right, which passed our check. In those oxides, Nb's in SrTiO₃ was 1% too large, and Sn's in In₂O₃ 37% too small. It has no layered host.", "mean_linear_strain_percent": 0.219, "by_axis_percent": {"across c": 0.096, "along c": 0.464}, "linear_strain_over_the_dopants'_density_ang3": 5.93, "gap's_further_change_eV": 0.023}, "bands": {"method": "Each method is a self-consistent run in VASP 6.6.1 (our patched build) on the structure above, with a Gaussian smearing of 0.08 eV and no spin–orbit coupling. Our own script unfolds its orbitals by projecting them on the host's Bloch states. A doped cell's band edge is where most of the weight of the host's edge state has gone, so the dopant's own states may lie in the gap beyond it. Where the dopant splits degenerate states, an edge or valley is the mean of those that fold onto one k-point of the cell. Changes are from the same cell with no dopant, and an edge's own shift is against the mean potential at the cores of the host's atoms beyond the dopant's neighbours. A share on an atom is that of the weight within all the atoms' spheres. Carriers count as free where over half of their orbital (or 35%, if that gives a whole number of them) lies on the host's few states nearest the edge, or nearly all on its nearest dozen, and the edge itself holds some. Two filled orbitals that share one such state evenly count as one. The plane waves reach 330 eV, with the PAW files I_GW, Mo_sv and S_GW. Levels are from the doped cell's valence edge, and their ranges are over the k-points that were run. The dopant's own are the states with over a quarter of their weight on it, within the energies that were looked at. For these levels, an edge that isn't well defined is taken as the undoped cell's, aligned by the potential at the cores, or, in a cell with no free carriers or partly filled band, as its lowest empty level, if that is higher.", "known_error": "Which of a dopant's carriers are bound, and its own levels, weren't checked against measurements, and one dopant in a cell can't be a mixture of charge states. Mo on 6.25% of In₂O₃'s In sites has no free electrons here in HSE06, though measured Mo-doped films have 2 to 5×10²⁰ cm⁻³. In our tests on F in ZnO and Al in Si, a cutoff of 620 eV with finer grids moved the meta-GGAs' change of gap, Fermi level and mass by at most 1%. For Al in 54 atoms of Si, a finer k-mesh moved HSE06's by 3%, 1% and under 1%. The array's shape matters. For 147 dopants in two shapes of cell, scaled to one concentration, r²SCAN's change of gap differed by a median of 0.012 eV (28% of it), and for one in ten by over 0.04 eV, or more than its own size.", "r²SCAN, a meta-GGA": {"k_mesh": "3×3×3, through Γ", "spin": "It was started with a moment, and the array's moments are all parallel. An edge's level is the two spins' mean.", "outcome": "The dopant mixes so strongly with the host's conduction band that its electrons are neither clearly free nor clearly bound, so they are given no number, Fermi level or mass.", "moment_bohr_magnetons": {"cell": 0.89, "in_the_dopant's_sphere": 0.05, "in_its_neighbours'": 0.59}, "undoped_gap_eV": 1.03, "conduction_edge": {"note": "It isn't well defined, since the dopant spreads its weight over levels that lie well apart.", "split_in_the_majority_spin_between": [{"shift_eV": -0.169, "weight_percent": 37}, {"shift_eV": 0.002, "weight_percent": 32}, {"shift_eV": 0.045, "weight_percent": 20}]}, "valence_edge": {"shift_eV": -0.007, "weight_kept_percent": 99, "on_the_dopant_percent": 0.1, "minority_spin_over_majority_eV": 0.012}, "next_valleys": [{"band": "conduction", "at": "K", "from_the_edge_when_undoped_eV": 0.064, "change_eV": null}], "impurity_bands_in_the_gap": [{"spin": "majority", "mean_eV": 0.94, "range_eV": [0.87, 1.0], "filled_percent": 47, "on_the_dopant_percent": 9, "on_its_neighbours_percent": 49, "can_hold_electrons": 2}], "energies_looked_at_eV": [-1.1, 1.8]}, "TASK, a meta-GGA made for band gaps": {"k_mesh": "3×3×3, through Γ", "spin": "It was started with a moment, and the array's moments are all parallel. An edge's level is the two spins' mean.", "outcome": "The dopant mixes so strongly with the host's conduction band that its electrons are neither clearly free nor clearly bound, so they are given no number, Fermi level or mass.", "moment_bohr_magnetons": {"cell": 0.97, "in_the_dopant's_sphere": 0.05, "in_its_neighbours'": 0.76}, "undoped_gap_eV": 1.226, "conduction_edge": {"note": "It isn't well defined, since the dopant spreads its weight over levels that lie well apart.", "split_in_the_majority_spin_between": [{"shift_eV": -0.218, "weight_percent": 28}, {"shift_eV": 0.004, "weight_percent": 59}, {"shift_eV": 0.149, "weight_percent": 10}]}, "valence_edge": {"shift_eV": -0.006, "weight_kept_percent": 99, "on_the_dopant_percent": 0.1, "minority_spin_over_majority_eV": 0.016}, "next_valleys": [{"band": "conduction", "at": "K", "from_the_edge_when_undoped_eV": -0.072, "change_eV": null}], "impurity_bands_in_the_gap": [{"spin": "majority", "mean_eV": 1.06, "range_eV": [0.99, 1.11], "filled_percent": 49, "on_the_dopant_percent": 9, "on_its_neighbours_percent": 51, "can_hold_electrons": 2}], "energies_looked_at_eV": [-1.2, 1.9], "notes": ["In this method the undoped conduction band has another state 0.07 eV further into the gap than the edge that is followed, and so a narrower gap than is given."]}, "LAK, a meta-GGA made for gaps and bonding": {"k_mesh": "3×3×3, through Γ", "spin": "It was started with a moment, and the array's moments are all parallel. An edge's level is the two spins' mean.", "outcome": "The dopant mixes so strongly with the host's conduction band that its electrons are neither clearly free nor clearly bound, so they are given no number, Fermi level or mass.", "moment_bohr_magnetons": {"cell": 0.98, "in_the_dopant's_sphere": 0.05, "in_its_neighbours'": 0.79}, "undoped_gap_eV": 1.08, "conduction_edge": {"note": "It isn't well defined, since the dopant spreads its weight over levels that lie well apart.", "split_in_the_majority_spin_between": [{"shift_eV": -0.196, "weight_percent": 31}, {"shift_eV": 0.001, "weight_percent": 37}, {"shift_eV": 0.042, "weight_percent": 21}]}, "valence_edge": {"shift_eV": -0.007, "weight_kept_percent": 99, "on_the_dopant_percent": 0.1, "minority_spin_over_majority_eV": 0.018}, "next_valleys": [{"band": "conduction", "at": "K", "from_the_edge_when_undoped_eV": 0.038, "change_eV": null}], "impurity_bands_in_the_gap": [{"spin": "majority", "mean_eV": 0.96, "range_eV": [0.89, 1.01], "filled_percent": 50, "on_the_dopant_percent": 9, "on_its_neighbours_percent": 51, "can_hold_electrons": 2}], "energies_looked_at_eV": [-1.1, 1.8]}, "no_result": {"HSE06": "It wasn't run in this cell."}}, "run_times": ["PBEsol relaxation of a doped cell in VASP, 6 runs (72 atoms): 417 to 1,086 s each on 8 vCPUs (AMD EPYC, Intel Xeon).", "r²SCAN+rVV10 relaxation of a doped cell in VASP, 3 runs (72 to 150 atoms): 1,350 to 9,183 s each on 32 vCPUs (AMD EPYC, Intel Xeon).", "r²SCAN bands of the doped cell in VASP (150 atoms): 6,058 s on 32 vCPUs (AMD EPYC).", "r²SCAN bands of the undoped cell in VASP (150 atoms): 2,670 s on 32 vCPUs (AMD EPYC).", "TASK bands of the doped cell in VASP (150 atoms): 3,422 s on 32 vCPUs (AMD EPYC).", "TASK bands of the undoped cell in VASP (150 atoms): 2,016 s on 32 vCPUs (AMD EPYC).", "LAK bands of the doped cell in VASP (150 atoms): 4,874 s on 32 vCPUs (AMD EPYC).", "LAK bands of the undoped cell in VASP (150 atoms): 2,185 s on 32 vCPUs (Intel Xeon).", "r²SCAN+rVV10 stress of the doped cell in VASP (150 atoms): 12,632 s on 32 vCPUs (Intel Xeon).", "r²SCAN+rVV10 stress of the undoped cell in VASP (150 atoms): 3,238 s on 32 vCPUs (AMD EPYC)."]}